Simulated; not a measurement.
{"formula": "TaRu2Zn", "space_group": "Fm-3m", "property": "Mössbauer parameters", "of": {"nucleus": "99Ru"}, "method": {"name": "r²SCAN", "program": "dft", "known_error": "In our tests its isomer shifts missed 11 measured ones by 0.06 mm/s on average, of a range of 1.9."}, "notes": ["The parameters are for atoms at rest. Velocities are for the γ ray of 89.4 keV.", "The isomer shift is against Ru metal, from the density at the nucleus by a straight line that is fitted to the measured shifts of 11 sites. Four of those are complex ions, which we calculated in salts of our own choice.", "The values leave out spin–orbit coupling."], "structure": {"cell": {"a": 6.142}, "sites": [["Ta", "4a", 0, 0, 0], ["Ru", "8c", 0.25, 0.25, 0.25], ["Zn", "4b", 0.5, 0.5, 0.5]], "relaxed_in": "r²SCAN", "starting_structure": "a calculated one from the Open Quantum Materials Database"}, "values": {"sites": {"Ru": {"isomer_shift_mm_per_s": -0.28, "quadrupole_coupling_mm_per_s": 0}}}, "ground_state": {"method": "r²SCAN", "program": "dft", "energy_above_hull_meV_per_atom": 8, "magnetic_order": "none"}, "notes_on_the_results": {"notes": ["By Löwdin's projections, Ru's d orbitals hold 7.54 electrons. These counts move charge from anions to cations, so they compare only between sites with like neighbours, and to about 0.03 electron.", "The remaining notes are on the crystal's structure and ground state.", "The crystal lies 8 meV per atom above another structure of this formula, one from OQMD in space group P4/mmm."]}, "run_times": {"this_property": ["r²SCAN single point with electric field gradients, 2 runs (4 atoms): 15 s (19×19×19 k-mesh) and 39 s (26×26×26 k-mesh) on 4 vCPUs (Intel Xeon).", "r²SCAN single point (4 atoms, 15×15×15 k-mesh): 15 s on 4 vCPUs (Intel Xeon).", "Together these used 4.6 vCPU-minutes."]}}